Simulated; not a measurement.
{"formula": "TiNb2O7", "space_group": "Cm", "property": "pair of antisites", "of": {"defect": "Nb and Ti on each other's sites", "charge": 0}, "method": {"name": "r²SCAN supercell, relaxed in a fixed cell", "program": "dft", "known_error": "It wasn't checked against measurement; in our tests larger cells changed it by up to 0.52 eV, and may change it by more where the two atoms aren't neighbours or leave their sites."}, "notes": ["Two nearby atoms of unlike elements, from among Nb and Ti, were exchanged in a supercell of 90 atoms that repeats every 11.3 Å, and all atoms were relaxed in the fixed cell.", "Only the neutral defect was calculated, though in a crystal with a gap a charged one may cost less.", "An element's sites are numbered in the order in which the structure lists them.", "The remaining notes are on the crystal's structure and ground state.", "The gap in r²SCAN is typically 20 to 30% too narrow, by our tests."], "caution": "Some of these results are doubtful; see the notes after them.", "structure": {"cell": {"a": 20.539, "b": 3.77, "c": 12.015, "beta": 120.13}, "sites": [["Ti", "2a", 0, 0, 0], ["Ti", "2a", 0.0789, 0, 0.6451], ["Ti", "2a", 0.2908, 0, 0.3643], ["Nb", "2a", 0.11, 0, 0.3649], ["Nb", "2a", 0.1818, 0, 0.0055], ["Nb", "2a", 0.7069, 0, 0.6413], ["Nb", "2a", 0.8213, 0, 0.0083], ["Nb", "2a", 0.892, 0, 0.6343], ["Nb", "2a", 0.9248, 0, 0.3746], ["O", "2a", 0.0259, 0, 0.4222], ["O", "2a", 0.048, 0, 0.1972], ["O", "2a", 0.0995, 0, 0.0188], ["O", "2a", 0.1261, 0, 0.815], ["O", "2a", 0.1736, 0, 0.6023], ["O", "2a", 0.2067, 0, 0.3805], ["O", "2a", 0.2504, 0, 0.1974], ["O", "2a", 0.2936, 0, 1.003], ["O", "2a", 0.3708, 0, 0.5817], ["O", "2a", 0.4037, 0, 0.3845], ["O", "2a", 0.4991, 0, -0.0004], ["O", "2a", 0.598, 0, 0.6291], ["O", "2a", 0.6261, 0, 0.4234], ["O", "2a", 0.7103, 0, 0.0074], ["O", "2a", 0.7526, 0, 0.8136], ["O", "2a", 0.7898, 0, 0.6196], ["O", "2a", 0.8264, 0, 0.4044], ["O", "2a", 0.8776, 0, 0.1976], ["O", "2a", 0.9014, 0, 0.9899], ["O", "2a", 0.9494, 0, 0.8037], ["O", "2a", 0.9754, 0, 0.5872]], "relaxed_in": "r²SCAN", "starting_structure": "a calculated one from the Materials Project"}, "values": {"energy_to_exchange_two_nearby_atoms_eV": -0.8}, "ground_state": {"method": "r²SCAN", "program": "dft", "energy_above_hull_meV_per_atom": 24, "magnetic_order": "none"}, "notes_on_the_results": {"notes": ["Another defect let the crystal relax to a form that is 3 meV per atom lower, so the crystal is unstable at 0 K, and these numbers are for the undistorted form.", "The cheapest pair is Nb3–Ti1 (5.36 Å), whose exchange takes −0.80 eV. Since that is below zero, the crystal is lower with some atoms exchanged than in this order.", "The mean distance to the atoms that were nearest to each site goes from 1.90 to 1.89 Å with Ti on Nb3's site (4 O, which end at 1.77 to 1.95 Å) and from 1.96 to 1.98 Å with Nb on Ti1's site (6 O, which end at 1.90 to 2.11 Å).", "The crystal's gap in r²SCAN is 1.90 eV, and the swap leaves no level deep in it, and no free electrons or holes.", "A learned potential (PET-OMat) gave DFT its first guesses. It finds the crystal itself ready to distort, which may be its own error, so it didn't look for other minima, and one may be lower. Also relaxed: Nb6–Ti1 (5.44 Å), 0.08 eV higher; Nb4–Ti1 (3.72 Å), 0.16 eV higher; Nb1–Ti1 (3.79 Å), 0.22 eV higher; Nb3–Ti2 (3.25 Å), 0.25 eV higher; Nb5–Ti1 (3.80 Å), 0.26 eV higher; Nb2–Ti1 (3.70 Å), 0.39 eV higher; Nb6–Ti3 (3.29 Å), 0.40 eV higher; Nb3–Ti3 (4.83 Å), 0.42 eV higher; Nb6–Ti2 (3.20 Å), 0.65 eV higher; Nb4–Ti2 (5.06 Å), 0.68 eV higher; Nb5–Ti3 (3.41 Å), 0.72 eV higher; Nb4–Ti3 (4.99 Å), 0.74 eV higher; and 5 more.", "The remaining notes are on the crystal's structure and ground state.", "Another structure of this formula, one from the Materials Project in space group P1, lies 19 meV per atom below the crystal."]}, "run_times": {"this_property": ["The learned potential PET-OMat, relaxations of a supercell with an antisite pair (90 atoms, 18 defect positions): 2.9 min on 16 vCPUs (AMD EPYC).", "r²SCAN relaxation in a fixed cell, 19 runs (90 atoms, 6 k-points): from 34 s to 73 s (both of those: 6 steps) on 16 vCPUs (Intel Xeon), summing to 16 min.", "r²SCAN single point, 39 runs: from 17 s (30 atoms, 48 k-points) to 87 s (90 atoms, 6 k-points, spin-polarised) on 16 vCPUs, summing to 34 min.", "r²SCAN single point (30 atoms, 18 k-points): 27 s on 4 vCPUs (Intel Xeon).", "Together these used 14 vCPU-hours.", "Its runs, timed or not, include those on the perfect crystal."]}}